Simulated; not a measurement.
{"series": "Cu adatoms on Ta(110), under strain", "what_changes": "the biaxial strain", "about": "These values are gathered from the members' own records, and the series may have further members that aren't given here. A pair of members is compared in the methods that have both. The methods disagree on it if two put it in opposite orders, each by more than any stated margin, and it's otherwise too close to tell if one is within that margin. Signs are counted likewise. A percentage is null where the mean size is within the margin. Agreement between methods doesn't show that they're right.", "quantities": [{"quantity": "barrier for hopping, in the easiest direction, in eV", "methods_and_checks": [{"for": ["3% of biaxial compression", "1.5% of biaxial compression", "1.5% of biaxial tension", "3% of biaxial tension"], "about": "Plane-wave PAW in the DFT code. Sites and paths were searched on a learned potential that was corrected to each member's first method, and were converged in every semilocal one, while any hybrid's values are single points. A barrier for hopping is the highest saddle on the lowest route that was found from the adatom's lowest site to a copy of it, less that site's energy. On flat faces, mostly of metals, r²SCAN+rVV10's barriers have a median error of 26% against 87 measurements, which misses our mark of 20%. No strained, capped, alloyed or partly covered metal was among them."}, {"for": ["no strain"], "about": "Plane-wave PAW in the DFT code. Sites and paths were searched on a learned potential that was corrected to each member's first method, and were converged in every semilocal one, while any hybrid's values are single points. A barrier for hopping is the highest saddle on the lowest route that was found from the adatom's lowest site to a copy of it, less that site's energy. On flat faces, mostly of metals, r²SCAN+rVV10's barriers have a median error of 26% against 87 measurements, which misses our mark of 20%."}], "members": [{"member": "3% of biaxial compression", "r²SCAN+rVV10": 0.305, "PBEsol": 0.314, "RPBE": 0.271}, {"member": "1.5% of biaxial compression", "r²SCAN+rVV10": 0.302, "PBEsol": 0.324, "RPBE": 0.275}, {"member": "no strain", "r²SCAN+rVV10": 0.317, "PBEsol": 0.341, "RPBE": 0.285}, {"member": "1.5% of biaxial tension", "r²SCAN+rVV10": 0.331, "PBEsol": 0.351, "RPBE": 0.292}, {"member": "3% of biaxial tension", "note": "Its own record lists a doubt.", "r²SCAN+rVV10": 0.34, "PBEsol": 0.358, "RPBE": 0.297}], "agreement": {"margin": 0.02, "all methods": {"on_each_member's_sign": {"agree": 5, "disagree": 0}, "on_each_pair's_order": {"agree": 3, "disagree": 0, "too_close_to_tell": 7}}, "PBEsol against r²SCAN+rVV10": {"on_each_member's_sign": {"agree": 5, "disagree": 0}, "on_each_pair's_order": {"agree": 4, "disagree": 0, "too_close_to_tell": 6}, "mean_difference": 0.0186, "mean_absolute_difference_as_percent_of_the_mean_size": 5.8, "mean_absolute_difference_in_changes_between_members_as_percent_of_their_mean_size": 33.3}, "RPBE against r²SCAN+rVV10": {"on_each_member's_sign": {"agree": 5, "disagree": 0}, "on_each_pair's_order": {"agree": 3, "disagree": 0, "too_close_to_tell": 7}, "mean_difference": -0.035, "mean_absolute_difference_as_percent_of_the_mean_size": 11.0, "mean_absolute_difference_in_changes_between_members_as_percent_of_their_mean_size": 38.2}}}, {"quantity": "adsorption energy, in eV", "methods_and_checks": ["Plane-wave PAW in the DFT code. Sites and paths were searched on a learned potential that was corrected to each member's first method, and were converged in every semilocal one, while any hybrid's values are single points. An adsorption energy is from the clean slab and the free atom, and is negative where the atom binds. Against 26 measured adsorption energies of metal atoms, nearly all on metals, r²SCAN+rVV10's median error is 26% (0.53 eV; always guessing the measured median gives 15%), and it binds too strongly in 21. That misses our mark of 10%."], "members": [{"member": "3% of biaxial compression", "r²SCAN+rVV10": -4.142, "PBEsol": -4.019, "RPBE": -3.306}, {"member": "1.5% of biaxial compression", "r²SCAN+rVV10": -4.125, "PBEsol": -4.004, "RPBE": -3.285}, {"member": "no strain", "r²SCAN+rVV10": -4.114, "PBEsol": -4.018, "RPBE": -3.279}, {"member": "1.5% of biaxial tension", "r²SCAN+rVV10": -4.096, "PBEsol": -4.031, "RPBE": -3.265}, {"member": "3% of biaxial tension", "note": "Its own record lists a doubt.", "r²SCAN+rVV10": -4.072, "PBEsol": -4.003, "RPBE": -3.239}], "agreement": {"margin": 0.02, "all methods": {"on_each_member's_sign": {"agree": 5, "disagree": 0}, "on_each_pair's_order": {"agree": 1, "disagree": 1, "too_close_to_tell": 8}}, "PBEsol against r²SCAN+rVV10": {"on_each_member's_sign": {"agree": 5, "disagree": 0}, "on_each_pair's_order": {"agree": 1, "disagree": 1, "too_close_to_tell": 8}, "mean_difference": 0.0948, "mean_absolute_difference_as_percent_of_the_mean_size": 2.3, "mean_absolute_difference_in_changes_between_members_as_percent_of_their_mean_size": 99.4}, "RPBE against r²SCAN+rVV10": {"on_each_member's_sign": {"agree": 5, "disagree": 0}, "on_each_pair's_order": {"agree": 6, "disagree": 0, "too_close_to_tell": 4}, "mean_difference": 0.835, "mean_absolute_difference_as_percent_of_the_mean_size": 20.3, "mean_absolute_difference_in_changes_between_members_as_percent_of_their_mean_size": 12.4}}}]}